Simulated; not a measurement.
{"formula": "CaAl2(NH2)8", "space_group": "Pc", "property": "band gap", "method": {"name": "HSE06, without phonons or spin–orbit coupling, but for the values that name the coupling", "program": "dft", "known_error": "In our tests on crystals other than halides to which it gave 4 to 6 eV, HSE06 missed 14 measured band gaps by 0.4 eV on average, nearly always too narrow, and 28 edges of absorption by as much, either way."}, "structure": {"cell": {"a": 6.295, "b": 6.187, "c": 12.162, "beta": 90.59}, "sites": [["Ca", "2a", -0.0023, 0.1694, 0.0012], ["Al", "2a", 0.045, 0.0595, 0.258], ["Al", "2a", 0.5473, 0.424, 0.0393], ["N", "2a", 0.0274, 0.3304, 0.1951], ["N", "2a", 0.0716, 0.1328, 0.6401], ["N", "2a", 0.2591, 0.0326, 0.3637], ["N", "2a", 0.2859, 0.4434, 0.9652], ["N", "2a", 0.5627, 0.4174, 0.6679], ["N", "2a", 0.6103, 0.1385, 0.0772], ["N", "2a", 0.7757, 0.49, 0.4534], ["N", "2a", 0.8015, 0.0206, 0.8332], ["H", "2a", 0.1518, 0.4341, 0.1996], ["H", "2a", 0.1972, 0.4276, 0.4886], ["H", "2a", 0.2125, 0.2117, 0.6333], ["H", "2a", 0.2824, 0.4486, 0.8816], ["H", "2a", 0.3294, 0.1711, 0.3903], ["H", "2a", 0.378, 0.0743, 0.8508], ["H", "2a", 0.493, 0.47, 0.7377], ["H", "2a", 0.5174, 0.0235, 0.0415], ["H", "2a", 0.5548, 0.254, 0.6664], ["H", "2a", 0.614, 0.1063, 0.1592], ["H", "2a", 0.697, 0.0924, 0.3592], ["H", "2a", 0.7166, 0.1454, 0.8012], ["H", "2a", 0.765, 0.4839, 0.3702], ["H", "2a", 0.8503, 0.3518, 0.4767], ["H", "2a", 0.8929, 0.4206, 0.2016], ["H", "2a", 0.9585, 0.2503, 0.6408]], "relaxed_in": "r²SCAN+rVV10", "starting_structure": "a calculated one from the Open Quantum Materials Database"}, "values": {"band_gap_eV": 4.79, "gap_type": "direct", "valence_top_at": "Γ", "conduction_bottom_at": "Γ", "least_direct_gap_eV": 4.79, "band_gap_with_spin_orbit_eV": 4.79}, "ground_state": {"method": "r²SCAN+rVV10", "program": "dft", "energy_above_hull_meV_per_atom": 6, "band_gap_eV": 3.72, "magnetic_order": "none"}, "notes_on_the_results": {"notes": ["Spin–orbit coupling doesn't change the gap in r²SCAN on this structure, and so is taken not to change HSE06's."]}, "run_times": {"this_property": ["HSE06 single point with band energies (54 atoms, 12 k-points, bands at 6 k-points): 14 s on 16 vCPUs (AMD EPYC).", "r²SCAN single point (54 atoms, 18 k-points): 27 s on 4 vCPUs (Intel Xeon).", "r²SCAN single point (54 atoms, 90 k-points): 24 s on 16 vCPUs (Intel Xeon).", "r²SCAN single point with band energies, 2 runs (54 atoms, 18 k-points): 12 s (bands at 5 k-points) and 18 s (bands at 73 k-points) on 16 vCPUs.", "r²SCAN+SOC single point with band energies (54 atoms, 18 k-points, with a search for the band edges over many further k-points): 71 s on 16 vCPUs (AMD EPYC).", "Together these used 39 vCPU-minutes.", "Of these, the runs added for a study of the band edges with spin–orbit coupling (methods run: r²SCAN, r²SCAN+SOC) used 35 vCPU-minutes.", "A calculation may also rest on runs that weren't added for it."]}}